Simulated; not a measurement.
{"formula": "AuInAl", "space_group": "P4/nmm", "property": "relaxed structure and formation energy", "method": {"name": "r²SCAN", "program": "our DFT code", "known_error": "On alloys and other crystals with few anions or none in our tests, it missed measured formation enthalpies by 0.05 eV per atom and volumes by 1.5% on average. Its competing phases and elements may have used any of our builds. Put on one zero, their energies agreed within 0.13 meV per atom in nine of ten, but about one magnetic run in fifty ended in another state."}, "notes": ["A learned potential took the relaxation's first steps, and DFT finished it. No distortion of lower symmetry was looked for, except any that an order of spins or orbitals brings, so the crystal may be unstable against one.", "The values with spin–orbit coupling rest on a further run, with no atom moved. All the others leave it out. In our tests on six compounds, our DFT code and VASP differed by 0.01 eV per atom on average in the coupling's effect on the formation energy.", "The hull is built from a list of measured and predicted phases of these elements, in the same method. Most of those were relaxed by a learned potential and then loosely by DFT, which in a few left the potential's cell as it was.", "In our tests the cohesive energies of 22 transition metals missed by 0.4 eV per atom on average, and a compound carries its elements' errors in proportion.", "The states at the Fermi level are averaged over about 0.1 eV.", "The formation energy is relative to fcc Au, tetragonal In and fcc Al.", "Our list of phases has no other structure of this formula, so none was compared."], "values": {"formation_energy_eV_per_atom": -0.376, "energy_above_hull_meV_per_atom": 22, "cohesive_energy_eV_per_atom": 3.51, "band_gap_eV": 0.0, "states_at_fermi_level_per_eV_per_atom": 0.28, "unenhanced_sommerfeld_coefficient_mJ_per_K2_per_mol_of_atoms": 0.65, "density_g_per_cm3": 9.1, "volume_Å3_per_atom": 20.61, "magnetic_order": "none", "formation_energy_with_spin_orbit_eV_per_atom": -0.409, "band_gap_with_spin_orbit_eV": 0.0, "states_at_fermi_level_with_spin_orbit_per_eV_per_atom": 0.28, "dimensions_of_bonding": 3, "is_polar": false, "nearest_neighbours_Å": {"Au–Al": 2.59, "Au–In": 2.85}, "neighbours": {"Au": "4 Al at 2.59 Å and 4 In at 2.85 Å", "In": "4 Au at 2.85 Å, 4 In at 3.13 Å and 2 Al at 3.16 Å", "Al": "4 Au at 2.59 Å, 4 Al at 3.13 Å and 2 In at 3.16 Å"}, "lowest_mixture_of_other_formulas": [{"formula": "AuAl2", "space_group": "Fm-3m", "share_of_atoms": 0.5, "formation_energy_eV_per_atom": -0.483, "structure_is_from": "the Materials Project"}, {"formula": "AuIn2", "space_group": "Fm-3m", "share_of_atoms": 0.5, "formation_energy_eV_per_atom": -0.312, "structure_is_from": "the Materials Project"}], "energy_above_that_mixture_meV_per_atom": 22}, "structure": {"origin_choice": 2, "cell": {"a": 4.422, "c": 6.325}, "sites": [["Au", "2c", 0.25, 0.25, 0.2855], ["In", "2a", 0.75, 0.25, 0], ["Al", "2b", 0.75, 0.25, 0.5]], "relaxed_in": "r²SCAN", "before_relaxation": {"source": "a calculated one from the Open Quantum Materials Database", "space_group": "P4/nmm", "origin_choice": 2, "cell": {"a": 4.494, "c": 6.336}, "sites": [["Au", "2c", 0.25, 0.25, 0.2897], ["In", "2a", 0.75, 0.25, 0], ["Al", "2b", 0.75, 0.25, 0.5]]}}, "notes_on_the_results": {"notes": ["The relaxed crystal is itself among the listed phases, one from OQMD.", "No lower state came from starting with parallel spins."]}, "run_times": {"relaxation_and_ground_state": ["The learned potential PET-MAD, first guess at the structure, which DFT may not use (6 atoms): 11 s on 4 vCPUs (AMD EPYC).", "Our DFT code, r²SCAN single point, 5 runs (6 atoms): from 5 s (256 k-points, spin-polarised, light settings) to 11 s (72 k-points, spin-polarised) on 4 vCPUs, summing to 37 s.", "Our DFT code, r²SCAN relaxation (6 atoms, 294 k-points, 4 steps): 8 s on 4 vCPUs (AMD EPYC).", "Our DFT code, r²SCAN relaxation (6 atoms, 720 k-points, 5 steps): 8 s on 16 vCPUs (Intel Xeon).", "Our DFT code, r²SCAN single point with band energies (6 atoms, 392 k-points, bands at 186 k-points): 18 s on 4 vCPUs (AMD EPYC 7R43).", "Our DFT code, r²SCAN single point with density of states (6 atoms, 245 k-points, 1,960-point k-mesh for the density of states): 6 s on 4 vCPUs (AMD EPYC).", "Our DFT code, r²SCAN+SOC single point with density of states (6 atoms, 245 k-points, 1,960-point k-mesh for the density of states): 14 s on 16 vCPUs (Intel Xeon).", "Together these used 11 vCPU-minutes."]}}